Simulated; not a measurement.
{"material": "Pd(111) on O-ended PtCoO₂(0001) (delafossite structure)", "family": "metal films on metallic oxides", "design": {"metal": "Pd(111)", "substrate": "PtCoO2(0001):O"}, "interface": "Pd(111) on O-ended PtCoO₂(0001) (delafossite structure)", "metal_structure": "fcc", "model": "A clean film on a clean face, at 0 K. It is strained to a common cell with at least six of its atoms to a layer, and never to a smaller one or a multiple of that, even where the two lattices match, so it usually meets the face at many different sites. The work of adhesion is the work to part them, or twice the metal's surface energy if that is less. The contact angle follows from it by the Young–Dupré equation.", "method": "r²SCAN+rVV10 with PAW at 450 eV, in the DFT code. The learned potential PET-MAD searched for the face's reconstruction and the film's placing, and DFT relaxed the lowest that it found, with the ceramic's lower half held and the film's outer layers rigid. There is no dipole correction. Each material's crystal and surface energy, and an insulator's band edges, were calculated once beforehand, and aren't among this design's timed runs.", "check_against_measurements": {"summary": "No measurement of wetting was found for these crystals, so the values are unchecked. On insulating oxides and halides, the same method's changes were 0.73 J/m² off, against 0.84 for predicting none.", "properties": {}}, "warnings": ["This face's ending names its highest atoms, or an ionic crystal's highest cation, which needn't make up its whole outer plane."], "caution": "Some of these results are doubtful; see the notes after them.", "work_of_adhesion_J_per_m2": 2.77, "work_to_part_J_per_m2": 2.77, "work_to_part_before_sides_relax_J_per_m2": 3.19, "work_to_part_by_PET_MAD_J_per_m2": 1.98, "given_back_as_sides_relax_J_per_m2": {"film": 0.29, "ceramic": 0.12}, "contact_angle_degrees": 62, "metal_surface_energy_J_per_m2": 1.89, "ceramic_surface_energy_mean_of_both_faces_J_per_m2": 2.87, "first_layer_above_highest_ceramic_atom_angstrom": 2.05, "first_layer_to_nearest_ceramic_atom": {"Pd–Pt": {"least_angstrom": 6.17, "mean_angstrom": 6.2, "film_atoms": 7, "film_atoms_near_the_least": 7, "near_means_within_angstrom": 0.35}, "Pd–O": {"least_angstrom": 2.05, "mean_angstrom": 2.07, "film_atoms": 7, "film_atoms_near_the_least": 7, "near_means_within_angstrom": 0.35}, "Pd–Co": {"least_angstrom": 3.4, "mean_angstrom": 3.43, "film_atoms": 7, "film_atoms_near_the_least": 7, "near_means_within_angstrom": 0.35}}, "in_the_top_angstrom_of_a_cell_of_the_bare_face": "1 O and 1 Co", "area_angstrom2": 47.9, "film_principal_strains": [0.0216, 0.0216], "angle_as_laid_between_film_shortest_in_plane_bond_and_face_shortest_repeat_degrees": 21.8, "k_mesh": [4, 4, 1], "crystals": ["PtCoO₂ is indexed in R-3m, with a = 2.811 Å, c = 17.763 Å, as DFT relaxed it. It started from the Materials Project's entry mp-19210, which PET-MAD relaxed first."], "registry": "Every atom of the first layer ends atop one O of the ceramic, within 0.03 Å sideways.", "structure_relaxed_by_PET_MAD": {"cell_angstrom": [[-7.028, 2.435, 0.0], [1.406, -7.304, 0.0], [0.0, 0.0, 29.788]], "elements": ["Pt", "Pt", "Pt", "Pt", "Pt", "Pt", "Pt", "O", "O", "O", "O", "O", "O", "O", "Co", "Co", "Co", "Co", "Co", "Co", "Co", "O", "O", "O", "O", "O", "O", "O", "Pt", "Pt", "Pt", "Pt", "Pt", "Pt", "Pt", "O", "O", "O", "O", "O", "O", "O", "Co", "Co", "Co", "Co", "Co", "Co", "Co", "O", "O", "O", "O", "O", "O", "O", "Pd", "Pd", "Pd", "Pd", "Pd", "Pd", "Pd", "Pd", "Pd", "Pd", "Pd", "Pd", "Pd", "Pd", "Pd", "Pd", "Pd", "Pd", "Pd", "Pd", "Pd", "Pd", "Pd", "Pd", "Pd", "Pd", "Pd", "Pd"], "positions_angstrom": [[-1.404, -4.064, 5.5], [-2.809, -1.63, 5.5], [-4.215, 0.805, 5.5], [-5.621, -1.63, 5.5], [0.002, -1.63, 5.5], [0.002, -6.499, 5.5], [-4.215, -4.064, 5.5], [-1.405, -4.057, 7.541], [-2.811, -1.623, 7.541], [-4.216, 0.812, 7.541], [-5.622, -1.623, 7.541], [0.001, -1.623, 7.541], [0.001, -6.492, 7.541], [-4.216, -4.057, 7.541], [-2.811, -4.869, 8.509], [-4.216, -2.434, 8.509], [-5.622, 0.0, 8.509], [0.001, -4.869, 8.509], [-1.405, -2.434, 8.509], [-2.811, 0.0, 8.509], [-5.622, -4.869, 8.509], [-2.811, -3.246, 9.483], [-4.217, -0.812, 9.483], [-5.623, 1.623, 9.483], [-0.0, -3.246, 9.483], [-1.406, -0.812, 9.483], [-1.406, -5.681, 9.483], [-5.623, -3.246, 9.483], [-2.818, -3.252, 11.489], [-4.22, -0.818, 11.488], [-5.626, 1.616, 11.489], [-0.005, -3.252, 11.488], [-1.41, -0.819, 11.489], [-1.41, -5.686, 11.489], [-5.629, -3.254, 11.488], [-2.82, -3.253, 13.483], [-4.219, -0.82, 13.482], [-5.625, 1.612, 13.482], [-0.005, -3.254, 13.48], [-1.411, -0.823, 13.484], [-1.41, -5.687, 13.482], [-5.631, -3.259, 13.48], [-1.415, -4.063, 14.453], [-2.818, -1.633, 14.458], [-4.22, 0.804, 14.455], [-5.628, -1.634, 14.447], [-0.004, -1.633, 14.454], [-0.008, -6.503, 14.455], [-4.225, -4.071, 14.454], [-2.818, -4.873, 15.412], [-4.226, -2.455, 15.402], [-5.616, -0.013, 15.4], [-0.011, -4.874, 15.394], [-1.406, -2.437, 15.409], [-2.818, -0.01, 15.412], [-5.632, -4.883, 15.409], [-8.446, -4.871, 17.508], [-9.848, -2.43, 17.526], [-11.273, -0.046, 17.475], [-7.044, -2.426, 17.447], [-7.028, -7.299, 17.493], [-11.216, -4.902, 17.47], [-5.65, -4.901, 17.501], [-7.118, -5.484, 19.775], [-9.351, -3.758, 19.795], [-11.514, -1.957, 19.789], [-6.692, -2.714, 19.887], [-8.934, -0.997, 19.814], [-9.742, -6.462, 19.838], [-4.981, -7.202, 19.851], [-6.528, -6.983, 22.041], [-8.737, -5.244, 22.041], [-10.946, -3.505, 22.041], [-6.126, -4.2, 22.041], [-8.335, -2.461, 22.041], [-10.544, -0.722, 22.041], [-5.725, -1.418, 22.041], [-7.733, -3.969, 24.288], [-9.942, -2.23, 24.288], [-12.151, -0.49, 24.288], [-7.331, -1.186, 24.288], [-8.134, -6.751, 24.288], [-10.343, -5.012, 24.288], [-5.524, -5.708, 24.288]]}, "structure_relaxed_by_DFT": {"cell_angstrom": [[-7.028, 2.435, 0.0], [1.406, -7.304, 0.0], [0.0, 0.0, 29.788]], "elements": ["Pt", "Pt", "Pt", "Pt", "Pt", "Pt", "Pt", "O", "O", "O", "O", "O", "O", "O", "Co", "Co", "Co", "Co", "Co", "Co", "Co", "O", "O", "O", "O", "O", "O", "O", "Pt", "Pt", "Pt", "Pt", "Pt", "Pt", "Pt", "O", "O", "O", "O", "O", "O", "O", "Co", "Co", "Co", "Co", "Co", "Co", "Co", "O", "O", "O", "O", "O", "O", "O", "Pd", "Pd", "Pd", "Pd", "Pd", "Pd", "Pd", "Pd", "Pd", "Pd", "Pd", "Pd", "Pd", "Pd", "Pd", "Pd", "Pd", "Pd", "Pd", "Pd", "Pd", "Pd", "Pd", "Pd", "Pd", "Pd", "Pd", "Pd"], "positions_angstrom": [[-1.404, -4.064, 5.5], [-2.809, -1.63, 5.5], [-4.215, 0.805, 5.5], [-5.621, -1.63, 5.5], [0.002, -1.63, 5.5], [0.002, -6.499, 5.5], [-4.215, -4.064, 5.5], [-1.405, -4.057, 7.541], [-2.811, -1.623, 7.541], [-4.216, 0.812, 7.541], [-5.622, -1.623, 7.541], [0.001, -1.623, 7.541], [0.001, -6.492, 7.541], [-4.216, -4.057, 7.541], [-2.811, -4.869, 8.509], [-4.216, -2.434, 8.509], [-5.622, 0.0, 8.509], [0.001, -4.869, 8.509], [-1.405, -2.434, 8.509], [-2.811, 0.0, 8.509], [-5.622, -4.869, 8.509], [-2.811, -3.246, 9.483], [-4.217, -0.812, 9.483], [-5.623, 1.623, 9.483], [0.0, -3.246, 9.483], [-1.406, -0.812, 9.483], [-1.406, -5.681, 9.483], [-5.623, -3.246, 9.483], [-2.814, -3.245, 11.481], [-4.217, -0.81, 11.48], [-5.623, 1.623, 11.48], [-0.002, -3.245, 11.479], [-1.408, -0.811, 11.481], [-1.407, -5.679, 11.481], [-5.625, -3.248, 11.479], [-2.819, -3.245, 13.47], [-4.217, -0.809, 13.467], [-5.623, 1.622, 13.469], [-0.005, -3.244, 13.465], [-1.41, -0.812, 13.471], [-1.41, -5.676, 13.47], [-5.628, -3.251, 13.466], [-1.413, -4.054, 14.445], [-2.816, -1.621, 14.448], [-4.218, 0.815, 14.447], [-5.626, -1.624, 14.435], [-0.003, -1.622, 14.444], [-0.006, -6.492, 14.445], [-4.221, -4.061, 14.446], [-2.816, -4.863, 15.417], [-4.226, -2.443, 15.39], [-5.617, -0.002, 15.388], [-0.008, -4.863, 15.38], [-1.407, -2.425, 15.401], [-2.816, 0.0, 15.408], [-5.632, -4.873, 15.403], [-8.45, -4.844, 17.493], [-9.854, -2.407, 17.528], [-11.272, 0.019, 17.447], [-7.022, -2.432, 17.43], [-7.054, -7.303, 17.476], [-11.264, -4.866, 17.445], [-5.643, -4.887, 17.479], [-7.109, -5.484, 19.752], [-9.344, -3.775, 19.79], [-11.525, -1.97, 19.78], [-6.724, -2.702, 19.865], [-8.905, -0.98, 19.81], [-9.718, -6.524, 19.839], [-4.924, -7.22, 19.848], [-6.522, -6.987, 22.019], [-8.731, -5.248, 22.019], [-10.94, -3.509, 22.019], [-6.12, -4.204, 22.019], [-8.329, -2.465, 22.019], [-10.538, -0.726, 22.019], [-5.719, -1.422, 22.019], [-7.727, -3.972, 24.266], [-9.936, -2.233, 24.266], [-12.145, -0.494, 24.266], [-7.325, -1.19, 24.266], [-8.129, -6.755, 24.266], [-10.338, -5.016, 24.266], [-5.518, -5.712, 24.266]]}, "notes_on_the_results": {"known_limit": "There is no Hubbard U, and no spin unless the metal is a magnet, so the oxide's metal ions at the cut face may be poorly described. ", "warnings": ["The first layer's atoms have moved sideways against one another by 1.0 Å in rms, so that layer has turned or rearranged under the rest of the film, and the results are for that structure. In PET-MAD this placing takes 1.98 J/m² to part, against a median of 1.65 for all 16.", "Relaxed from where they part, the two sides would give 3.05 J/m². The work to part is less, since a side lies lower when it's relaxed as it was first made."]}, "run_times": ["search of a film's placings with PET-MAD (84 atoms): 67 s on 16 vCPUs (AMD EPYC).", "r²SCAN+rVV10 relaxation of a slab, 5 runs (28 to 84 atoms): 21 to 200 s each on 16 vCPUs (AMD EPYC, Intel Xeon)."]}